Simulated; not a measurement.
{"series": "Wet etching by HCl, with 3 further water molecules: Si–NHSiH₃, with OH or F on the centre", "what_changes": "the number of F groups on the centre", "about": "These values are gathered from the members' own records, and the series may have further members that aren't given here. A pair of members is compared in the methods that have both. The methods disagree on it if two put it in opposite orders, each by more than any stated margin, and it's otherwise too close to tell if one is within that margin. Signs are counted likewise. A percentage is null where the mean size is within the margin. Agreement between methods doesn't show that they're right.", "quantities": [{"quantity": "the free-energy barrier at 25 °C, in kJ/mol, as the largest rise from the separate reactants, their complex or an intermediate", "methods_and_checks": ["Each cluster is a free molecule, whose name gives the bond that breaks after a dash, or as atoms 1 and 2 of its SMILES, and one step's rate isn't a film's etch rate. The functionals' values are def2-TZVPD single points by PySCF 2.15.1, in SMD water unless another continuum is named, on B3LYP-D4's structures, which a learned potential proposed, and with B3LYP-D4's vibrations. Any CCSD(T) is Psi4 1.11's DLPNO, with MP2's correction to the basis limit and ωB97M-V's solvation. The separate reactants are the cluster alone, and the etchant with its waters, each at 1 mol/L but for water, which is pure. Every method's barrier is along the path whose top is the lowest found by ωB97M-V, though it may start from a minimum beside that path, and every method's highest free energy is on that same path, which needn't be the lowest by the other methods. These calculations missed their check against measurements. ωB97M-V's barriers are 13 kJ/mol (17%) off on average for molecules in water, and order 49 of 53 clearly different pairs rightly, but its differences are about as far off as the measured ones are large. Against films' etch rates it's 27 kJ/mol (30%) off for Si, Ge and their compounds, and 44 (54%) too low for metals' oxides. It orders only 24 of 35 clear pairs of films rightly, and wrongly makes nitride faster than silica in dilute HF, and Ge slower than Si in H₂O₂.", "The etchant's parts start together, and the cost of bringing them together from a dilute bath is left out."], "members": [{"member": "Si(OH)₃–NHSiH₃", "note": "Associative. Its zero leaves out the coming together of Cl⁻ and H₃O⁺ from a dilute bath, whose free energy is +22 kJ/mol by ωB97M-V at 1 mol/L, from three waters round each.", "ωB97M-V": 44.0, "LC-ωPBE-D3(BJ)": 49.9, "CCSD(T)": 46.2}, {"member": "SiF₃–NHSiH₃", "note": "Associative. Its zero leaves out the coming together of Cl⁻ and H₃O⁺ from a dilute bath, whose free energy is +22 kJ/mol by ωB97M-V at 1 mol/L, from three waters round each.", "ωB97M-V": 63.8, "PBE0-D3(BJ)": 63.8, "r²SCAN-D4": 65.6, "CCSD(T)": 61.6, "ωB97M-V in C-PCM": 72.1}]}, {"quantity": "the path's highest free energy above the separate reactants at 25 °C, in kJ/mol", "methods_and_checks": ["Each cluster is a free molecule, whose name gives the bond that breaks after a dash, or as atoms 1 and 2 of its SMILES, and one step's rate isn't a film's etch rate. The functionals' values are def2-TZVPD single points by PySCF 2.15.1, in SMD water unless another continuum is named, on B3LYP-D4's structures, which a learned potential proposed, and with B3LYP-D4's vibrations. Any CCSD(T) is Psi4 1.11's DLPNO, with MP2's correction to the basis limit and ωB97M-V's solvation. The separate reactants are the cluster alone, and the etchant with its waters, each at 1 mol/L but for water, which is pure. Every method's barrier is along the path whose top is the lowest found by ωB97M-V, though it may start from a minimum beside that path, and every method's highest free energy is on that same path, which needn't be the lowest by the other methods. These calculations missed their check against measurements. ωB97M-V's barriers are 13 kJ/mol (17%) off on average for molecules in water, and order 49 of 53 clearly different pairs rightly, but its differences are about as far off as the measured ones are large. Against films' etch rates it's 27 kJ/mol (30%) off for Si, Ge and their compounds, and 44 (54%) too low for metals' oxides. It orders only 24 of 35 clear pairs of films rightly, and wrongly makes nitride faster than silica in dilute HF, and Ge slower than Si in H₂O₂.", "The etchant's parts start together, and the cost of bringing them together from a dilute bath is left out."], "members": [{"member": "Si(OH)₃–NHSiH₃", "ωB97M-V": 40.9, "LC-ωPBE-D3(BJ)": 45.0, "CCSD(T)": 39.9}, {"member": "SiF₃–NHSiH₃", "ωB97M-V": 39.8, "PBE0-D3(BJ)": 49.2, "r²SCAN-D4": 42.5, "CCSD(T)": 47.1, "ωB97M-V in C-PCM": 47.4}]}, {"quantity": "the free energy of the whole reaction with the neutral reagent, between separate molecules with no explicit water at 25 °C, in kJ/mol", "methods_and_checks": ["Each cluster is a free molecule, whose name gives the bond that breaks after a dash, or as atoms 1 and 2 of its SMILES, and one step's rate isn't a film's etch rate. The functionals' values are def2-TZVPD single points by PySCF 2.15.1, in SMD water unless another continuum is named, on B3LYP-D4's structures, which a learned potential proposed, and with B3LYP-D4's vibrations. Any CCSD(T) is Psi4 1.11's DLPNO, with MP2's correction to the basis limit and ωB97M-V's solvation. The separate reactants are the cluster alone, and the etchant with its waters, each at 1 mol/L but for water, which is pure.", "Against eight measured equilibria, ωB97M-V's net reactions are 28 kJ/mol (109%) too favourable for the four in which HF replaces a borate's OH, and 6 (47%) off on average for the rest."], "members": [{"member": "Si(OH)₃–NHSiH₃", "ωB97M-V": -27.7, "PBE0-D3(BJ)": -30.5, "r²SCAN-D4": -31.1, "LC-ωPBE-D3(BJ)": -25.6, "CCSD(T)": -26.1, "ωB97M-V in C-PCM": -26.3}, {"member": "SiF₃–NHSiH₃", "ωB97M-V": 1.3, "PBE0-D3(BJ)": -0.5, "r²SCAN-D4": -2.5, "LC-ωPBE-D3(BJ)": 4.1, "CCSD(T)": 1.8, "ωB97M-V in C-PCM": 1.1}], "agreement": {"margin": 4.0, "all methods": {"on_each_member's_sign": {"agree": 1, "disagree": 0, "too_close_to_tell": 1}, "on_each_pair's_order": {"agree": 1, "disagree": 0}}, "PBE0-D3(BJ) against ωB97M-V": {"on_each_member's_sign": {"agree": 1, "disagree": 0, "too_close_to_tell": 1}, "on_each_pair's_order": {"agree": 1, "disagree": 0}, "mean_difference": -2.3, "mean_absolute_difference_as_percent_of_the_mean_size": 15.9, "mean_absolute_difference_in_changes_between_members_as_percent_of_their_mean_size": 3.4}, "r²SCAN-D4 against ωB97M-V": {"on_each_member's_sign": {"agree": 1, "disagree": 0, "too_close_to_tell": 1}, "on_each_pair's_order": {"agree": 1, "disagree": 0}, "mean_difference": -3.6, "mean_absolute_difference_as_percent_of_the_mean_size": 24.8, "mean_absolute_difference_in_changes_between_members_as_percent_of_their_mean_size": 1.4}, "LC-ωPBE-D3(BJ) against ωB97M-V": {"on_each_member's_sign": {"agree": 1, "disagree": 0, "too_close_to_tell": 1}, "on_each_pair's_order": {"agree": 1, "disagree": 0}, "mean_difference": 2.45, "mean_absolute_difference_as_percent_of_the_mean_size": 16.9, "mean_absolute_difference_in_changes_between_members_as_percent_of_their_mean_size": 2.4}, "CCSD(T) against ωB97M-V": {"on_each_member's_sign": {"agree": 1, "disagree": 0, "too_close_to_tell": 1}, "on_each_pair's_order": {"agree": 1, "disagree": 0}, "mean_difference": 1.05, "mean_absolute_difference_as_percent_of_the_mean_size": 7.2, "mean_absolute_difference_in_changes_between_members_as_percent_of_their_mean_size": 3.8}, "ωB97M-V in C-PCM against ωB97M-V": {"on_each_member's_sign": {"agree": 1, "disagree": 0, "too_close_to_tell": 1}, "on_each_pair's_order": {"agree": 1, "disagree": 0}, "mean_difference": 0.6, "mean_absolute_difference_as_percent_of_the_mean_size": 5.5, "mean_absolute_difference_in_changes_between_members_as_percent_of_their_mean_size": 5.5}}}]}